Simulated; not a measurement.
{"formula": "Y5Sb4S", "space_group": "I4/m", "property": "surface energy and work function", "of": {"face": "(1 1 0)", "termination": "YSb, with Sb at 1.26 Å beneath it as cut"}, "method": {"name": "r²SCAN+rVV10 on a slab", "program": "dft", "known_error": "In our r²SCAN tests, work functions were 0.2 eV too low on average and up to 0.7 (37 faces of 16 crystals), and five elements' mean surface energies within 21% of measurement; compounds' are untested."}, "notes": ["The surface stress is rough: in our test on one face of a metal, it went from 0.8 to 1.9 N/m with the mesh and the thickness.", "The cut breaks 14.6 Y–Sb (3.05 to 3.09 Å) bonds per nm², for the two new faces together.", "The slab is bare and stoichiometric. A learned potential (PET-OMat) chose its cut and starting positions, from which r²SCAN+rVV10 relaxed it. A reconstruction may have been missed, and no other thickness was tried.", "The values leave out spin–orbit coupling."], "structure": {"cell": {"a": 9.569, "c": 6.084}, "sites": [["Y", "2a", 0, 0, 0], ["Y", "8h", 0.2115, 0.4015, 0], ["Sb", "8h", 0.0954, 0.6989, 0], ["S", "2b", 0, 0, 0.5]], "relaxed_in": "r²SCAN+rVV10", "starting_structure": "a calculated one from the Alexandria database", "slab": {"atoms": 20, "thickness_A": 13.5, "surface_cell": {"a": 6.08, "b": 7.42, "gamma": 65.8}}}, "values": {"surface_energy_J_per_m2": 1.09, "work_function_eV": 3.9, "tensile_surface_stress_averaged_over_directions_N_per_m": 1.2, "outer_atoms_move_out_from_slab_middle_A": {"Y": -0.27, "Sb": 0.16}}, "ground_state": {"method": "r²SCAN+rVV10", "program": "dft", "energy_above_hull_meV_per_atom": 23, "magnetic_order": "none"}, "notes_on_the_results": {"notes": ["Another cut of this face gives 1.02 J/m², as the mean of its two sides."]}, "run_times": {"this_property": ["The learned potential PET-OMat, first guess at the structure, which DFT may not use (10 atoms): 16 s on 4 vCPUs (Intel Xeon).", "The learned potential PET-OMat, screening and relaxations of candidate slabs, 3 runs (at most 112 atoms): from 41 s (1 face) to 4.9 min (14 faces) on 16 vCPUs (AMD EPYC), summing to 6.8 min.", "r²SCAN+rVV10 relaxation in a fixed cell, 5 runs (cell with vacuum): from 29 s (40 atoms, 16 k-points, 5 steps) to 2.3 min (60 atoms, 12 k-points, 4 steps) on 16 vCPUs, summing to 6.0 min.", "r²SCAN+rVV10 single point (40 atoms, 36 k-points, cell with vacuum): 4 s on one H100 GPU.", "r²SCAN+rVV10 single point, 8 runs: from 30 s (20 atoms, 81 k-points, cell with vacuum) to 2.7 min (60 atoms, 27 k-points, cell with vacuum) on 16 vCPUs (Intel Xeon), summing to 9.4 min.", "Together these used 6.0 vCPU-hours and 4 s of an H100.", "These runs were for 5 cuts of its faces together."]}}